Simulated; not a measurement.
{"material": "amorphous SiO₂/largely crystalline HfO₂ with an oxide layer of 50% Lu and 50% Pa", "family": "dipole layers between amorphous silica and largely crystalline hafnia", "design": {"dopant": "Lu", "codopant": "Pa", "share": 50}, "added_cations_1e14_per_cm2": {"Lu": 3.63, "Pa": 3.63}, "method": "Learned potentials made this structure. NEP89 quenched the two films, and PET-MAD relaxed them, and then, with every mass set to 25 u, melted the middle of the stack at 5000 K, held it at 3200 K for 4.5 ps, cooled it to 1400 K in 9 ps and then to 100 K, and relaxed it. r²SCAN at 500 eV (PAW, Γ point, dipole correction) then relaxed it for up to 12 steps, towards 0.12 eV/Å. Atoms tagged 0 stayed where the potentials put them, and those tagged 2 moved as one body. The undoped stacks' and crystalline oxides' values were calculated beforehand in the DFT code, with the same PAW files. A threshold shift is the vacuum step of a blank, which is the same stack with a layer of HfO₂, less this stack's.", "check_against_measurements": "This method missed its check: for six elements, differences between mean shifts were 0.32 V off, where 0.25 was allowed and predicting no change gives 0.44. That supports a large change's direction, and not its size. The other quantities are unchecked. No measured shift was compared for Lu. No measured shift was compared for Pa.", "limits": "There is no silicon channel, gate metal or fixed charge, and the layer was put at the interface by hand. The potentials have no explicit long-range electrostatics. PET-MAD's energies favour large dipoles more than r²SCAN's do, so it probably exaggerates differences between layers. The slab's free faces can set its gap. The melt's height is fixed by an assumed volume for each oxide, which the added thickness mostly repeats.", "note": "This is one small glass. Its step scatters from glass to glass by 0.6 to 1.2 V, depending on the layer, so only the mean of many is a prediction. A state's shares are as the DFT code divides it among the atoms, and another division would give other shares.", "zero_of_the_shifts": "The blank only adds HfO₂ to HfO₂, which should shift nothing, yet its vacuum step lies 0.26 ± 0.05 V from that of the stack with no layer, for an unknown cause. So the zero of these shifts is unsure by about that much, and those from the blank were mostly more negative than the measured ones.", "threshold_shift_of_all_cells_V": {"mean": 0.011, "standard_error": 0.061, "cells": 128, "mean_from_the_stack_with_no_layer": 0.276}, "r2SCAN": {"vacuum_step_hafnia_less_silica_eV": -1.316, "slab_gap_eV": 3.073, "highest_filled_state_shares": {"O": 0.94, "Si": 0.0, "Hf": 0.04, "Lu": 0.01, "Pa": 0.02}, "lowest_empty_state_shares": {"O": 0.11, "Si": 0.0, "Hf": 0.02, "Lu": 0.0, "Pa": 0.88}, "threshold_shift_V": 0.145, "largest_force_left_eV_per_angstrom": 0.195, "dopants": {"Lu": {"effective_coordination_number": 4.94, "oxygen_bond_angstrom": 2.192, "share_of_its_oxygens_on_Si": 0.41, "share_of_its_oxygens_on_Hf": 0.53}, "Pa": {"effective_coordination_number": 5.87, "oxygen_bond_angstrom": 2.189, "share_of_its_oxygens_on_Si": 0.14, "share_of_its_oxygens_on_Hf": 0.71}}, "Si_O_Si_bridges": 42, "oxygens_on_one_Si": 12, "O_O_bonds": 0}, "structure_from_the_learned_potentials": {"cell_angstrom": [10.5, 10.5, 29.0], "elements": "O O O O O Si Si O O O O O O O Si O O Si O O O Si Si Si Si O O Si O O O Si O Si O O O O O O O Si O O O Si O Si O O Si Si O O Si O Si O O Si Si O O O Si O Si O O Si O Si Hf Hf Hf Hf Hf O O O O Hf O O Hf O Hf Hf Hf O O O O Hf O Hf O O O O O O O O O O O O O O O Hf Hf O Hf O Hf O O O Hf O Hf O O O O Hf O Hf O Hf Hf Hf O O O O O O O O O Hf O O O O Lu O Pa O Pa Lu Lu O O O O Pa O O O O Lu O Pa O", "tags": "111011110011111000011110100010110000011011011000010000010010110001100001212121212122212122111222111222212211211212212212111122111111212212212211111111111111111111111111", "positions_angstrom": [[0.305, 1.823, 14.011], [3.618, 0.844, 12.453], [2.185, 4.83, 9.988], [6.349, 4.383, 5.685], [6.853, 9.071, 9.024], [3.605, 0.315, 13.985], [2.709, 6.061, 10.97], [7.062, 0.717, 10.251], [3.03, 7.819, 6.038], [0.044, 4.913, 8.416], [10.234, 0.47, 9.727], [9.128, 7.065, 12.173], [3.687, 9.65, 17.124], [2.43, 7.509, 10.283], [0.732, 2.904, 12.84], [4.617, 9.996, 6.206], [5.6, 1.878, 5.692], [1.66, 4.864, 8.472], [2.139, 3.711, 7.44], [1.152, 8.787, 16.111], [8.709, 1.832, 11.701], [6.624, 9.693, 10.48], [2.471, 8.816, 9.36], [7.954, 4.515, 5.95], [7.136, 1.957, 11.25], [3.749, 8.804, 8.387], [10.024, 2.492, 7.371], [2.183, 3.877, 5.819], [6.397, 3.066, 10.059], [4.959, 3.397, 7.765], [2.256, 9.876, 14.107], [1.854, 5.478, 13.795], [3.728, 3.622, 5.389], [8.817, 10.15, 6.086], [9.662, 0.844, 5.354], [1.021, 2.878, 5.224], [1.15, 9.013, 8.384], [5.073, 9.789, 10.932], [6.531, 6.504, 9.304], [2.187, 6.271, 7.877], [10.132, 4.024, 12.431], [3.872, 0.4, 10.923], [5.723, 0.973, 8.164], [9.649, 8.547, 10.046], [2.588, 10.135, 10.304], [6.803, 7.678, 8.237], [1.872, 5.429, 5.41], [10.202, 9.527, 8.868], [5.679, 7.827, 7.068], [3.602, 1.576, 15.025], [5.149, 3.364, 6.137], [10.038, 2.383, 5.743], [9.385, 9.998, 7.587], [8.171, 4.303, 7.565], [5.798, 0.552, 6.582], [4.176, 1.752, 10.02], [9.48, 3.697, 8.313], [8.848, 3.365, 5.204], [0.847, 2.068, 11.441], [4.233, 8.568, 6.872], [9.172, 8.596, 11.639], [9.372, 3.034, 9.75], [7.244, 10.468, 6.202], [8.555, 5.945, 5.433], [9.135, 7.288, 6.152], [4.238, 5.737, 11.278], [5.302, 2.303, 8.978], [8.223, 7.359, 7.511], [0.26, 7.228, 6.33], [1.817, 6.752, 6.366], [8.934, 8.699, 5.351], [9.958, 1.769, 10.619], [0.818, 1.349, 23.36], [2.289, 5.499, 18.707], [3.412, 3.1, 22.275], [0.241, 8.594, 19.814], [8.66, 6.599, 22.252], [0.516, 0.218, 19.117], [2.296, 4.848, 21.98], [6.073, 2.926, 19.515], [7.541, 4.85, 21.968], [10.469, 2.768, 15.996], [4.783, 3.104, 23.749], [7.225, 10.094, 23.785], [6.077, 1.348, 23.372], [9.364, 2.533, 17.656], [3.413, 6.601, 22.273], [7.157, 2.453, 17.628], [8.658, 10.099, 22.251], [1.969, 3.097, 23.796], [8.637, 6.644, 20.124], [7.639, 7.447, 17.304], [1.03, 4.049, 19.149], [6.077, 4.849, 23.369], [10.027, 3.099, 23.727], [0.822, 4.847, 23.362], [2.817, 1.623, 18.028], [2.015, 8.83, 18.934], [5.193, 1.615, 17.537], [4.822, 1.356, 21.79], [4.823, 8.35, 21.788], [7.226, 6.6, 23.783], [1.968, 6.6, 23.789], [3.86, 10.228, 20.095], [7.542, 8.349, 21.964], [10.069, 1.353, 21.77], [1.751, 3.588, 16.355], [0.792, 6.599, 19.674], [10.07, 8.353, 21.772], [3.022, 6.133, 14.652], [8.915, 3.202, 20.153], [6.079, 8.347, 23.367], [3.64, 2.903, 16.515], [7.225, 3.1, 23.785], [0.821, 8.35, 23.36], [3.523, 6.286, 20.095], [3.41, 10.102, 22.272], [4.781, 10.102, 23.744], [9.997, 5.68, 17.492], [1.967, 10.1, 23.793], [1.779, 10.426, 17.556], [8.827, 9.798, 20.193], [4.416, 1.599, 19.482], [7.16, 4.561, 17.772], [10.028, 6.6, 23.726], [4.782, 6.601, 23.748], [7.064, 1.432, 15.847], [5.224, 4.712, 19.721], [10.07, 9.52, 12.64], [9.863, 4.948, 19.519], [9.596, 8.445, 18.242], [7.659, 8.149, 19.136], [8.659, 3.1, 22.252], [9.381, 1.312, 19.498], [2.294, 1.352, 21.977], [10.07, 4.848, 21.774], [6.246, 1.997, 12.551], [2.297, 8.353, 21.979], [4.82, 4.854, 21.789], [9.245, 8.943, 15.202], [10.026, 10.105, 23.726], [7.541, 1.349, 21.974], [4.114, 4.509, 18.009], [0.287, 10.109, 14.467], [8.859, 3.601, 14.927], [4.743, 9.8, 14.529], [7.667, 0.901, 18.67], [6.027, 9.246, 18.503], [6.108, 5.199, 10.794], [1.912, 3.829, 13.509], [4.127, 8.325, 18.963], [5.305, 7.683, 16.107], [8.943, 5.377, 13.46], [5.728, 10.206, 16.414], [3.2, 8.074, 15.482], [7.107, 4.664, 12.64], [1.79, 6.117, 12.301], [7.585, 9.044, 11.6], [0.467, 0.799, 16.24], [9.697, 7.312, 16.309], [7.869, 6.229, 15.131], [0.395, 5.881, 14.528], [5.369, 3.889, 15.669], [5.917, 6.641, 19.11], [6.793, 2.909, 14.335], [3.627, 3.264, 20.21], [6.158, 5.94, 16.62], [3.081, 6.949, 17.499]]}, "structure_after_r2SCAN": {"cell_angstrom": [10.5, 10.5, 29.0], "elements": "O O O O O Si Si O O O O O O O Si O O Si O O O Si Si Si Si O O Si O O O Si O Si O O O O O O O Si O O O Si O Si O O Si Si O O Si O Si O O Si Si O O O Si O Si O O Si O Si Hf Hf Hf Hf Hf O O O O Hf O O Hf O Hf Hf Hf O O O O Hf O Hf O O O O O O O O O O O O O O O Hf Hf O Hf O Hf O O O Hf O Hf O O O O Hf O Hf O Hf Hf Hf O O O O O O O O O Hf O O O O Lu O Pa O Pa Lu Lu O O O O Pa O O O O Lu O Pa O", "tags": "111011110011111000011110100010110000011011011000010000010010110001100001212121212122212122111222111222212211211212212212111122111111212212212211111111111111111111111111", "positions_angstrom": [[0.067, 1.923, 13.943], [3.534, 0.934, 12.393], [2.178, 4.835, 9.986], [6.349, 4.383, 5.685], [6.818, 9.079, 9.002], [3.401, 0.492, 13.941], [2.616, 6.097, 10.965], [7.081, 0.72, 10.189], [3.03, 7.819, 6.038], [0.044, 4.913, 8.416], [10.254, 0.463, 9.728], [8.984, 7.053, 12.066], [3.27, 9.746, 17.06], [2.407, 7.537, 10.262], [0.555, 3.004, 12.798], [4.617, 9.996, 6.206], [5.6, 1.878, 5.692], [1.66, 4.864, 8.472], [2.139, 3.711, 7.44], [0.783, 8.896, 15.903], [8.688, 1.793, 11.684], [6.575, 9.723, 10.439], [2.466, 8.842, 9.347], [7.954, 4.515, 5.95], [7.129, 1.94, 11.209], [3.749, 8.804, 8.387], [10.024, 2.492, 7.371], [2.183, 3.877, 5.819], [6.39, 3.058, 10.035], [4.959, 3.397, 7.765], [2.038, 10.082, 14.054], [1.588, 5.591, 13.72], [3.728, 3.622, 5.389], [8.817, 10.15, 6.086], [9.662, 0.844, 5.354], [1.021, 2.878, 5.224], [1.15, 9.013, 8.384], [5.034, 9.855, 10.903], [6.495, 6.511, 9.3], [2.187, 6.271, 7.877], [9.929, 4.087, 12.384], [3.826, 0.455, 10.889], [5.723, 0.973, 8.164], [9.581, 8.537, 9.991], [2.559, 10.167, 10.276], [6.803, 7.678, 8.237], [1.872, 5.429, 5.41], [10.202, 9.527, 8.868], [5.679, 7.827, 7.068], [3.36, 1.842, 14.854], [5.149, 3.364, 6.137], [10.038, 2.383, 5.743], [9.385, 9.998, 7.587], [8.171, 4.303, 7.565], [5.798, 0.552, 6.582], [4.137, 1.792, 9.976], [9.48, 3.697, 8.313], [8.848, 3.365, 5.204], [0.79, 2.148, 11.432], [4.233, 8.568, 6.872], [9.076, 8.585, 11.561], [9.329, 3.016, 9.733], [7.244, 10.468, 6.202], [8.555, 5.945, 5.433], [9.135, 7.288, 6.152], [4.131, 5.799, 11.355], [5.295, 2.302, 8.961], [8.223, 7.359, 7.511], [0.26, 7.228, 6.33], [1.817, 6.752, 6.366], [8.934, 8.699, 5.351], [9.934, 1.76, 10.599], [0.111, 1.454, 23.163], [1.437, 5.584, 18.278], [2.706, 3.204, 22.078], [-0.185, 8.652, 19.741], [7.954, 6.704, 22.055], [0.053, 0.353, 19.053], [1.589, 4.953, 21.782], [5.468, 3.227, 19.24], [6.834, 4.955, 21.77], [10.069, 2.836, 15.922], [4.076, 3.208, 23.551], [6.518, 10.198, 23.588], [5.37, 1.453, 23.174], [8.934, 2.618, 17.536], [2.706, 6.706, 22.075], [6.674, 2.737, 17.526], [7.952, 10.204, 22.054], [1.263, 3.202, 23.599], [7.959, 6.755, 19.926], [7.292, 7.723, 17.146], [0.327, 4.148, 19.051], [5.371, 4.954, 23.171], [9.321, 3.204, 23.53], [0.115, 4.952, 23.165], [2.345, 1.75, 17.866], [1.494, 8.851, 18.755], [4.716, 1.729, 17.421], [4.116, 1.46, 21.592], [4.116, 8.454, 21.591], [6.52, 6.704, 23.586], [1.261, 6.704, 23.592], [3.189, 10.335, 19.882], [6.835, 8.454, 21.767], [9.363, 1.458, 21.573], [1.284, 3.755, 16.312], [0.145, 6.689, 19.6], [9.364, 8.458, 21.575], [2.752, 6.239, 14.579], [8.234, 3.282, 19.951], [5.372, 8.452, 23.17], [3.214, 3.042, 16.468], [6.519, 3.205, 23.588], [0.115, 8.455, 23.162], [2.825, 6.402, 19.843], [2.704, 10.207, 22.074], [4.075, 10.207, 23.546], [9.994, 5.954, 17.299], [1.26, 10.205, 23.595], [1.347, 10.538, 17.534], [8.239, 9.956, 20.008], [3.886, 1.663, 19.356], [7.314, 4.814, 17.708], [9.322, 6.705, 23.529], [4.075, 6.706, 23.551], [6.695, 1.561, 15.789], [4.382, 4.86, 19.55], [9.988, 9.518, 12.529], [9.114, 5.033, 19.262], [9.209, 8.632, 18.129], [7.262, 8.414, 19.016], [7.952, 3.205, 22.055], [8.863, 1.424, 19.322], [1.588, 1.456, 21.78], [9.363, 4.952, 21.577], [6.195, 1.946, 12.475], [1.59, 8.458, 21.781], [4.114, 4.959, 21.592], [8.905, 9.208, 15.034], [9.319, 10.21, 23.528], [6.834, 1.454, 21.776], [3.352, 4.609, 17.827], [0.039, 10.272, 14.331], [8.501, 3.644, 14.809], [4.498, 9.98, 14.566], [7.122, 1.062, 18.457], [5.531, 9.323, 18.518], [5.953, 5.195, 10.751], [1.707, 3.94, 13.488], [3.599, 8.301, 18.757], [4.909, 7.713, 16.107], [8.7, 5.428, 13.381], [5.434, 10.379, 16.479], [2.916, 8.219, 15.357], [6.848, 4.708, 12.644], [1.594, 6.18, 12.209], [7.502, 9.06, 11.573], [0.106, 0.894, 16.17], [9.418, 7.626, 16.165], [7.75, 6.369, 15.089], [0.108, 6.009, 14.389], [5.289, 3.955, 15.934], [5.297, 6.57, 18.74], [6.461, 2.968, 14.26], [2.991, 3.277, 20.034], [6.017, 6.085, 16.571], [2.532, 7.112, 17.298]]}, "run_times": ["melt and quench of 2 cells with the learned potential PET-MAD, 64 runs (168 atoms): 2,762 to 5,632 s each on 4 vCPUs (AMD EPYC, Intel Xeon).", "r²SCAN relaxation, 128 runs (168 atoms): 359 to 2,607 s each on 16 vCPUs (AMD EPYC, Intel Xeon).", "HSE06 single point, 4 runs (168 atoms): 468 to 1,078 s each on 16 vCPUs (AMD EPYC, Intel Xeon)."]}